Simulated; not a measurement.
{"formula": "La2Co2O7", "space_group": "I-4", "property": "magnetic ground state among collinear orders", "method": {"name": "r²SCAN+U (U = 2.3 eV on Co)", "program": "dft", "known_error": "On oxides and halides with a U in our tests, it told rightly whether a magnet has a net moment or is an antiferromagnet in 158 of 184, missed measured ordered moments by 0.3 μB on average, and gave an order to 10 of 11 that really have none. Its competing phases and elements may have used any of our builds. Put on one zero, their energies agreed within 0.13 meV per atom in nine of ten, but about one magnetic run in fifty ended in another state."}, "notes": ["The moments are spins alone, and a site's is that within a sphere whose radius is about 0.4 of its atom's shortest bond.", "A label such as O5 counts that element's sites, in the structure's order.", "In our tests on oxides, the gap in r²SCAN with a U missed measured ones by 0.5 eV on average, and was about as often too wide as too narrow.", "With a U, an order of the d orbitals can distort a crystal far more than it really does."], "caution": "Some of these results are doubtful; see the notes after them.", "structure": {"cell": {"a": 7.33, "c": 10.46}, "sites": [["La", "8g", 0.0158, 0.2491, 0.1258], ["Co", "8g", 0.0017, 0.2529, 0.6289], ["O", "2a", 0, 0, 0], ["O", "2c", 0, 0.5, 0.25], ["O", "4e", 0, 0, 0.2951], ["O", "4f", 0, 0.5, 0.5504], ["O", "8g", 0.1835, 0.2081, 0.5191], ["O", "8g", 0.1946, 0.7032, 0.7285]], "relaxed_in": "r²SCAN+U (U = 2.3 eV on Co)", "starting_structure": "a guess, made by putting other elements into a known structure and scaling its cell"}, "values": {"magnetic_order": "antiferromagnetic", "kind_of_order_is_decided_in_this_method": true, "net_moment_μB_per_formula_unit": 0.0, "site_moments_μB": {"Co": [2.37, -2.37], "O5": [0.15, -0.15], "O6": [0.07, -0.07], "O4": [0.14, -0.14], "O3": [0.06, -0.06]}, "list_of_orders": [{"order": "spins opposed in 2/3 of the Co–Co pairs at 3.67 Å, half at 6.36 Å and none at 6.38 Å", "energy_meV_per_magnetic_atom": -9.4}, {"order": "the ground state's order (spins opposed in 1/3 of the Co–Co pairs at 3.67 Å, half at 6.36 Å and all at 6.38 Å)", "energy_meV_per_magnetic_atom": -8.4}, {"order": "spins opposed in 2/3 of the Co–Co pairs at 3.67 Å, all at 6.36 Å and none at 6.38 Å", "energy_meV_per_magnetic_atom": -3.9}, {"order": "parallel spins", "energy_meV_per_magnetic_atom": 0}]}, "ground_state": {"method": "r²SCAN+U", "program": "dft", "energy_above_hull_meV_per_atom": 188}, "notes_on_the_results": {"notes": ["By their coarse meshes of k-points, the list's energies can be several meV off.", "The crystal's relaxation began in space group Fd-3m with 22 atoms in the primitive cell, and didn't keep that symmetry.", "Spins are opposed in all of the Co–Co pairs at 3.60 Å and in none at 3.62 Å. The spins form (001) layers 2.5 to 2.7 Å apart, two up and two down. In the usual cubic axes of the undistorted crystal, they are (100) layers.", "This is the lowest state found from seven collinear starts. The list's distances and energies, per Co, are from rougher runs with fewer k-points, on the structure relaxed from parallel spins. With the two compared states relaxed and with the full k-points, this state lies 22 meV per Co below parallel spins. The order that is lowest in the list has no final run to set against this one, so the pattern of the opposed spins is in doubt. The list leaves out further states, from +1.3 up.", "This order ends lower than in the list, after a relaxation that shifts atoms by up to 0.12 Å.", "The electrons with a U may settle in several states, and this is the lowest that a search found in this cell. The orbitals with a U have less symmetry than the starting structure, and the atoms were free to follow."]}}